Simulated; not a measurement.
{"film": "amorphous In–W oxide (In:W = 14:1)", "defect": "an oxygen vacancy", "series": "Oxygen vacancies in amorphous In–W oxide (In:W = 14:1), from site to site", "method": "Plane-wave PAW DFT in our DFT code, at the one k-point (¼, ¼, ¼) and at the film's own fixed lattice. r²SCAN found the structures, with the middle of a smooth cutoff at 330 eV in the searches and then at 540 eV. HSE06, DD-PBE0 and HISS are single points at those structures, at 510 eV. DD-PBE0 has 1/ε∞ = 0.24 of exact exchange, by the film's calculated ε∞, and HISS is a double range-separated hybrid. An even number of electrons was relaxed without spin, and then tested for a lower magnetic state in r²SCAN, but in the hybrids' single points only at saddles with a narrow gap, and where W has about a fifth or more of r²SCAN's highest filled level. \"HSE06, relaxed\" is no single point, but has each structure converged again in HSE06. At each charge DFT relaxed starting structures about the site, and for a full shell that stayed there a learned potential proposed more. The lowest form at the site was taken, which needn't be the lowest in the cell. Where hops were searched, it then settled, step by step, into any lower minimum that it reaches with its electrons kept, either over less than 0.2 eV or, if that minimum is no hop away, by a way no higher than its lowest hop. Values are for the settled form unless they say otherwise. No search was made for single electrons on one or two W ions, which r²SCAN may not hold. A vacancy lies at that O site of the perfect film which is left over when all O are matched to those by the least movement, so it can move while trapped electrons stay on some of the same metals. An ionised one often settles at another site, and its main level then includes that move. Annealing, which wasn't done, would let an ionised one find lower sites and the glass close up further about it, and so raise its levels. Where no other start held two electrons, some moved metals or an O by 1 to 3 Å to make room for them, and how fast such a form arises is unknown. A formation energy has the Fermi level at the conduction edge, counts O from ½O₂ and H from ½H₂ at rest, and has Kumagai and Oba's correction for a charge's images. A level (q/q′) is the Fermi level at which those charges tie. Levels are counted from the same method's conduction edge in the perfect cell, with its atoms at rest, so a negative one is in the gap and a positive one in the band. That edge is at Γ, from a 2×2×2 mesh. Electrons that spread over more than a quarter of the atoms are the band's, and give no value. Atoms' shares and charges, lengths and harmonic wavenumbers are r²SCAN's. A free energy adds the ideal gas and three modes for each atom that comes or goes, and no other change in the film's vibrations or edges. To see whether the glass itself had relaxed, each full shell's form was undone, with any missing O put back in the best of up to 25 holes. A form one hop away wasn't, and may include such a gain. It's the end of one of the lowest few hops, and others may end lower. A metal counts as bonded to O and to H within 2.65 and 2.45 Å for In and 2.55 and 2.25 Å for W. A bond to O is broken or made if it passes that by 0.15 Å on both sides. Coordinates are in Å from the O, the vacant site, the H or the middle of two H.", "film's_making": "The film is modelled by 6 cubic and periodic cells of 156 atoms, with no surface and no hydrogen of their own. They're fully oxidised (In at +3, W at +6), so no cation dopes them, and they have no carriers. A learned potential cooled each from a melt, at 30 K/ps from 1,900 to 700 K, at no pressure. Its cations began mixed at random, and cells so small can't show whether they would separate. 1 more of this film's cells was dropped for beginning to crystallise. r²SCAN relaxed the cells to zero pressure, though a cube keeps a shear stress, mostly of 1 to 2 GPa, and aged them: it put a vacancy (neutral, and +2) or a proton at each O, or a hydride beside each metal atom, relaxed, undid that and relaxed again, and kept forms that were over 0.04 eV lower with no O–O or metal–metal bond. A wider search can still find lower ones. A sputtered or ALD film isn't made so, and its structure may differ.", "known_errors": "A random sample of defects was repeated, across some tens of amorphous oxides of In or Sn with various other cations. At the same structures, 34 r²SCAN levels differed in VASP by 0.03 eV, and 70 formation energies by 0.05 (root mean squares; 2 and 4% of the gap). From each method's conduction edge, 136 levels lay on average 0.53 eV higher in r²SCAN than in the RPA with G₀W₀'s edge, and 0.38 higher in HSE06 (20 and 14% of G₀W₀'s gap). DD-PBE0's and HISS's differed from the RPA's by 2 and 4% of it (root mean squares), though their gaps are 19 and 23% wider. None of those was a one-electron level, or that of a hydroxyl's own search. The following tests are of the same methods in amorphous In–Ga–Zn oxides, and not in this film. At 34 sites r²SCAN's search was repeated with twice the effort and another seed. Of their 60 forms, 49 kept their energy within 0.05 eV. Seven came out lower, by up to 0.4 eV (about 30% of r²SCAN's gap), and four higher, by up to 0.75. Forms in five compositions were relaxed again in cells eight times as large, in r²SCAN at the lower cutoff and with no new search. Some bare vacancies then gave their electrons to the band, and fell by 0.4 to 1.5 eV (30% of r²SCAN's gap or more), so the small cell can hold forms that a film wouldn't. They were all three neutral ones whose filled level lay within 0.3 eV of the conduction edge, three of 13 from there to 0.7, and seven of nine at +1 within 0.6, but none of 13 deeper forms. With electrons kept at the defect, 39 levels moved by 0.05 eV (root mean square; 4% of that gap), and 81 formation energies by 0.06, but 20 others, in which more than five atoms move over 0.5 Å, by 0.18 (15%). Where the ionised vacancy barely stays at its site, how far it settles depends on the search. ", "lab_check": "Nothing that this method gives for defects in this film has been checked against measurements. Against six measured amorphous oxides with Sn or Mg, HSE06's gaps were on average 31% too narrow, and HISS's and DD-PBE0's 12 and 15% off (root mean squares). What follows is of the same method in oxides of In, Ga and Zn alone. We found no measured thermodynamic level or formation energy of this defect in an amorphous film, so those and their trends with composition are unchecked. In crystalline ZnO, each method makes the vacancy deep, with no stable +1 charge, as is observed. Its filled level's depth there was 32% (1.0 eV) less than its absorption peak's energy in HSE06, which misses our bar of 0.8 eV, and 9 to 11% less in DD-PBE0 and HISS. With no bar set, 53 neutral vacancies' filled levels in amorphous InGaZnO₄ were compared with the mean optical depths of states in two sorts of transistor, which were put down to vacancies only by comparison with DFT. On average HSE06's were 17 and 31% too shallow, DD-PBE0's 36 and 13% too deep, and HISS's within 15%. HSE06's gap of amorphous InGaZnO₄ is 21% under measured ones, and DD-PBE0's and HISS's are 8 to 9% over.", "cell": {"atoms": "In56 W4 O96", "side_Å": 12.72, "film's_density_g/cm³": 7.04}, "site": "cell 6, site 139 (In3), an O that was chosen at random, apart from its cell's others", "that_O_in_the_perfect_film": {"its_metals_(and_how_many_O_each_has)": "In at 2.11 Å (6 O), In at 2.18 Å (6 O), In at 2.19 Å (6 O)", "Bader_charge_e": -1.29, "electron's_potential_energy_over_the_mean_at_O_eV": 0.76, "atoms_within_3.5_Å_xyz": "O 0.00 0.00 0.00; In -0.22 1.42 -1.54; In -1.24 -1.75 0.38; In 0.20 1.21 1.82; O -1.01 2.47 0.44; O -2.78 -0.56 -0.36; O 0.60 -2.78 0.80; O 0.97 -0.56 2.79; O 1.98 0.86 -2.10; O 2.13 1.86 1.05; In -2.74 1.22 0.76; In 3.07 0.55 -0.32; O -0.92 -2.62 -1.60; O 2.74 -1.68 -0.44; O -1.79 0.85 2.62; In 2.35 -1.77 1.66"}, "cell's_gap_eV": {"r²SCAN": 1.16, "HSE06": 2.12, "DD-PBE0": 2.72, "HISS": 3.06, "HSE06, relaxed": 2.18}, "calculated_static_permittivity_in_the_correction": 18.3, "charges": [{"charge": "+2", "starting_structures": "27, of which 16 went to another place or bonding", "has_settled_at_another_O_site": {"its_metals_(and_how_many_O_each_has)": "In at 2.14 Å (5 O), In at 2.16 Å (5 O), In at 2.23 Å (6 O), In at 2.37 Å (6 O)", "Bader_charge_e": -1.27, "electron's_potential_energy_over_the_mean_at_O_eV": 0.48}, "from_the_chosen_site_Å": 2.71, "film's_change": {"furthest_move": "O by 1.72 Å", "move_over_0.5_Å": "3 O and 2 In", "bonds_broken": "3 In–O", "bonds_made": "3 In–O"}, "atoms_within_3.5_Å_xyz": "O 0.38 -1.62 -0.37; In 1.25 -1.12 1.51; In -1.71 -1.45 0.27; In 0.82 -1.01 -2.30; O 1.59 2.13 -0.12; O -0.79 -1.35 2.16; O -1.26 -0.40 -2.39; O -2.85 0.27 -0.37; O -1.63 1.90 1.46; In 0.52 2.38 1.59; O 1.28 0.74 2.58; O 3.10 -0.55 0.57; O 1.57 0.94 -2.79", "formation_energy_eV": {"r²SCAN": 1.54, "HSE06": 1.53, "DD-PBE0": 2.1, "HISS": 2.54}, "of_which_the_images'_correction_in_r²SCAN_eV": 0.28, "a_lower_form_one_hop_away": {"hop": "the vacancy moves", "barrier_in_r²SCAN_eV": 0.86, "formation_energy_eV": {"r²SCAN": 1.46, "HSE06": 1.57, "DD-PBE0": 2.12, "HISS": 2.66}}, "formation_energy_at_the_chosen_site,_before_it_settles_eV": {"r²SCAN": 2.07, "HSE06": 2.08, "DD-PBE0": 2.65, "HISS": 3.11, "HSE06, relaxed": 2.19}}, {"charge": "+1", "starting_structures": "2, of which 2 gave electrons to the conduction band", "no_form": "r²SCAN found none here, and the hybrids weren't tried."}, {"charge": "0", "starting_structures": "71, of which 55 gave electrons to the conduction band and 2 went to another place or bonding", "trapped_electrons": {"of_the_highest_filled_level": "In with 5 O has 17% (and gains 0.52 e), In with 4 O has 16% (and gains 0.52 e)", "closest_of_those_metals": "In–In at 3.00 Å, against 4.71 in the perfect film"}, "film's_change": {"furthest_move": "In by 1.51 Å", "move_over_0.5_Å": "4 In and 3 O", "bonds_broken": "3 In–O", "bonds_made": "3 In–O"}, "atoms_within_3.5_Å_xyz": "In -0.32 1.19 -1.54; In 0.82 -1.57 -1.19; In 0.27 1.34 2.05; O -0.89 2.30 0.51; O -2.47 -0.39 -0.44; O 0.39 -2.44 0.89; In -1.67 -2.10 0.41; O 2.13 1.72 1.02; O 1.02 -0.46 2.83; In -2.74 1.27 0.87; O 2.21 0.76 -2.19; O 2.74 -1.67 -0.36; O -1.00 -2.68 -1.64; O -1.73 0.82 2.69; In 2.38 -1.71 1.73; In 3.35 0.61 -0.37", "trapped_electrons'_Kohn–Sham_level_eV": {"r²SCAN": -0.36, "HSE06": -0.79, "DD-PBE0": -1.37, "HISS": -1.21, "HSE06, relaxed": -0.98}, "formation_energy_eV": {"r²SCAN": 4.08, "HSE06": 3.63, "DD-PBE0": 3.66, "HISS": 3.95, "HSE06, relaxed": 3.67}}], "level_(+2/0)_from_the_conduction_edge_eV": {"r²SCAN": 1.27, "HSE06": 1.05, "DD-PBE0": 0.78, "HISS": 0.71}, "that_level_with_the_lower_forms_one_hop_away_eV": {"r²SCAN": 1.31, "HSE06": 1.03, "DD-PBE0": 0.77, "HISS": 0.64}, "stable_charge_at_the_conduction_edge,_before_any_hop": {"r²SCAN": "+2", "HSE06": "+2", "DD-PBE0": "+2", "HISS": "+2"}, "those_methods_agree_on_it": true, "levels_with_every_charge_at_the_chosen_site_eV": {"(+2/0)": {"r²SCAN": 1.0, "HSE06": 0.77, "DD-PBE0": 0.51, "HISS": 0.42, "HSE06, relaxed": 0.74}}, "notes": ["At charge +2, relaxing in HSE06 led to another structure, with a move of 0.5 Å, so that has no value.", "At charge 0, r²SCAN's search found a way under 0.2 eV high on which it gives electrons to the conduction band.", "At charge 0, the first starts gave no form, so further ones moved metals or an O by 1 to 3 Å, and how fast this one arises is unknown.", "At charge 0, a start in which the vacancy went to another site lay 0.7 eV lower in the search.", "HSE06's relaxation of the perfect film moved an atom by 0.7 Å, so its formation energies may include a change of the film's own."], "note_on_the_runs": "A run of rough relaxations has up to four, with the time of all and the steps of the longest.", "run_times": ["rough r²SCAN relaxations of a search, in our DFT code, 51 runs (155 to 156 atoms): 62 to 2,984 s each on 4 vCPUs (AMD EPYC, Intel Xeon).", "relaxations with a learned potential, and not DFT, 2 runs (155 atoms): 8 to 10 s each on one shared H100.", "r²SCAN relaxation and single point, in our DFT code, 5 runs (155 to 156 atoms): 319 to 818 s each on 8 vCPUs (Intel Xeon).", "single points in HSE06, DD-PBE0, HISS, with the search for lower states, in our DFT code, 4 runs (155 to 156 atoms): 42 to 73 s each on one H100.", "HSE06 relaxation and single point, in our DFT code, 4 runs (155 to 156 atoms): 24 to 36 s each on one H100.", "the molecule O₂ in each method, in our DFT code (2 atoms): 331 s on 8 vCPUs (AMD EPYC 9755).", "r²SCAN force constants by finite differences, in our DFT code (156 atoms): 410 s on 8 vCPUs (Intel Xeon).", "single points in r²SCAN, HSE06, DD-PBE0, HISS, with the search for lower states, in our DFT code (156 atoms): 118 s on one H100.", "single points in HSE06, with the search for lower states, in our DFT code (156 atoms): 45 s on one H100."]}